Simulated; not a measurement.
{"formula": "Cu2CdGeTeSe3", "space_group": "Cm", "property": "point defect", "of": {"defect": "N on Te's site"}, "method": {"name": "HSE06 supercell at one k-point, with the atoms held where r²SCAN+rVV10 left them after a search in PBEsol, and corrected for its size", "program": "VASP 6.6.1, with our DFT code for the band gap and the permittivities, and pydefect 0.10.1 for the correction"}, "notes": ["Charges from +1 to −1 were calculated, in a supercell of 48 atoms whose images lie 10.8 Å apart. There, at one mean-value k-point, away from Γ, VASP relaxed eight defect structures with PBEsol, and then, with r²SCAN+rVV10, the best at each charge that the defect held. A relaxation stops, often at its first step in the second functional, once it is predicted to gain under 4 meV more in the first or 8 meV in the second, and that gain is counted. One that runs out of steps may have up to 50 meV left. The size correction (after Kumagai and Oba) uses a static permittivity of 12.7 to 13.5 by axis, from our DFT code's perturbation theory with r²SCAN. That functional gives this crystal a direct gap of only 0.16 eV, so the permittivity is a rough one, from a coarse k-mesh that avoids the points of high symmetry.", "Only the nearest neighbours are listed, so longer bonds may be left out.", "A shallow level's depth isn't the hybrid's own, since the model takes its mass and permittivity from the study in r²SCAN.", "The remaining notes are on the crystal's structure and ground state.", "The ground state's two gaps alone don't show whether spin–orbit coupling has inverted the bands.", "r²SCAN+rVV10 puts Cu's and Ag's filled d levels too high, so such a compound's gap is typically 0.6 to 1.1 eV too narrow, and can close."], "caution": "Some of these results are doubtful; see the notes after them.", "structure": {"cell": {"a": 8.29, "b": 8.259, "c": 6.937, "beta": 125.91}, "sites": [["Cu", "4b", 0, 0.2365, 0], ["Cd", "2a", 0.4921, 0, 0.4749], ["Ge", "2a", 0.978, 0, 0.4824], ["Te", "2a", 0.3632, 0, 0.7678], ["Se", "2a", 0.8868, 0, 0.7536], ["Se", "4b", 0.3545, 0.2704, 0.2157]], "relaxed_in": "r²SCAN+rVV10", "starting_structure": "a calculated one from the Open Quantum Materials Database"}, "values": {"host_band_gap_eV": 0.8, "stable_charges": [0, -1], "transition_levels": [{"charges": "0/-1", "above_valence_band_eV": 0.04, "below_conduction_band_eV": 0.76, "kind": "shallow acceptor"}]}, "ground_state": {"method": "r²SCAN+rVV10", "program": "our DFT code", "energy_above_hull_meV_per_atom": 17, "magnetic_order": "none"}, "notes_on_the_results": {"notes": ["VASP then ran HSE06 on two of the defect's structures and on the perfect cell, with the atoms held. Those are the states that were stable in r²SCAN or might become so, and the hybrid hasn't tested any other charge. The valence-band top is the perfect cell's highest level, moved by r²SCAN's step from its k-point to the true top, and the gap of 0.8 eV is HSE06's by our DFT code. These values leave out spin–orbit coupling, which narrows the ground state's gap by 0.07 eV.", "As the Fermi level rises through the gap, the defect's charge goes from 0 to −1. (0/−1) is shallow: no deeper state of its hole was found, and a hydrogen-like model with a calculated band mass of 0.51 free-electron masses binds it by roughly 0.041 eV. No positive state was found to be stable in the gap.", "Counting from the valence-band top, the study from r²SCAN+rVV10's energies, in the same gap, has (0/−1) shallow, about 0.041 eV from the valence-band top by a hydrogen-like model.", "At a charge of −1, it has 1 Ge at 1.85 Å, 2 Cu at 1.95 Å and 1 Cd at 2.24 Å, where Te had 2 Cu at 2.54 Å, 1 Ge at 2.59 Å and 1 Cd at 2.80 Å, and lies 0.3 Å off the site, and 2 Cu atoms have moved 0.8 Å towards the defect's site.", "In HSE06 some of the charge is in a band at a charge of 0, so that state is left out.", "These further numbers aren't settled. A state at a charge of 0 isn't counted, since some of the charge is in a band. If it is counted, then by HSE06's own states, at 0 and −1, (0/−1) lies 0.09 eV above the valence-band top. The energy of so spread a hole depends on the cell. At its one k-point, the perfect crystal's highest filled level lies 0.10 eV below the valence-band top, and the hole gains up to 0.11 eV by exchange with itself."], "on_the_method": {"known_error": "Only two deep acceptors' levels were checked, which were 0.06 and 0.13 eV deeper than measured."}}, "run_times": {"this_property": ["Our DFT code, r²SCAN single point, 2 runs (8 atoms): 12 s (60 k-points) and 26 s (200 k-points) on 4 vCPUs (AMD EPYC).", "Our DFT code, r²SCAN single point with band energies (8 atoms, 128 k-points, bands at 172 k-points): 19 s on 16 vCPUs (AMD EPYC).", "Our DFT code, r²SCAN single point with band energies (8 atoms, 128 k-points, bands at 15 k-points): 20 s on 4 vCPUs (AMD EPYC).", "Our DFT code, HSE06 single point with band energies, 2 runs (8 atoms, 75 k-points): 2.6 min (bands at 5 k-points) and 2.8 min (bands at 3 k-points) on 16 vCPUs (AMD EPYC).", "Our DFT code, HSE06 single point (8 atoms, 75 k-points): 73 s on 16 vCPUs (AMD EPYC).", "Our DFT code, r²SCAN single point with band energies (8 atoms, 100 k-points, bands at 4 k-points): 16 s on 4 vCPUs (AMD EPYC).", "Our DFT code, r²SCAN DFPT permittivity and Born charges with their ground state (8 atoms, 45 k-points): 3.2 min on 16 vCPUs (AMD EPYC).", "Our DFT code, r²SCAN DFPT Γ-point phonons with their ground state (8 atoms, 45 k-points): 16 min on 16 vCPUs (AMD EPYC).", "pydefect, finite-size charge corrections, 8 runs: 2 to 4 s each on 4 vCPUs (AMD EPYC), summing to 18 s.", "Its runs, timed or not, include those on the perfect crystal, and the semilocal search for the defect's structures."]}}